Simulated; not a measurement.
{"formula": "CsTiSeS2", "space_group": "P-1", "property": "spin–orbit splittings at the band edges", "method": {"name": "r²SCAN with spin–orbit coupling", "program": "dft", "known_error": "In our tests on 11 semiconductors with no atom heavier than tellurium, r²SCAN's split-off energies were typically 5% under the measured ones (in Carrier and Wei, arXiv:cond-mat/0403409), while its gaps are usually too narrow, and its spin splittings have had only one test against measurement (Sakano et al., arXiv:1205.3005)."}, "notes": ["The bands, and so the gap, were made self-consistent with spin–orbit coupling, with no atom moved.", "The crystal has an inversion, which with time reversal keeps every level twofold, so no band's spins are split.", "Coordinates of k are in the reciprocal axes of the conventional cell.", "The remaining notes are on the crystal's structure and ground state.", "The gap in r²SCAN+rVV10 is typically 20 to 30% too narrow, by our tests."], "caution": "The crystal's structure or ground state is in some doubt; see the notes after the results.", "structure": {"cell": {"a": 6.279, "b": 7.571, "c": 8.235, "alpha": 96.19, "beta": 119.45, "gamma": 111.29}, "sites": [["Cs", "2i", 0.1388, 0.1353, 0.3409], ["Ti", "2i", 0.21, 0.4961, 0.9382], ["Se", "2i", 0.1141, 0.5988, 0.4336], ["S", "2i", 0.242, 0.7473, 0.1444], ["S", "2i", 0.4146, 0.3046, 1.072]], "relaxed_in": "r²SCAN+rVV10", "starting_structure": "a guess, made by putting other elements into another crystal's structure, and relaxing or resizing it with learned potentials"}, "values": {"r²SCAN_gap_without_the_coupling_eV": 1.13, "r²SCAN_gap_with_the_coupling_eV": 1.13, "valence_top_at": "near k = (−0.48, 0.04, 0.52)", "conduction_bottom_at": "zone-boundary point k = (0.5, −0.5, 0)", "valence_spin_splitting_meV": 0, "valence_spin_splitting_coefficient_α_eV_Å": 0, "conduction_spin_splitting_meV": 0, "conduction_spin_splitting_coefficient_α_eV_Å": 0}, "ground_state": {"method": "r²SCAN+rVV10", "program": "dft", "energy_above_hull_meV_per_atom": 4, "magnetic_order": "none"}, "notes_on_the_results": {"notes": ["Without the coupling, neither edge is a threefold level that lies clear of the other bands, so no split-off energy is given.", "The remaining notes are on the crystal's structure and ground state.", "The crystal's relaxation moved far from the starting structure."]}, "run_times": {"this_property": ["r²SCAN single point (10 atoms, 36 k-points): 7 s on 4 vCPUs (AMD EPYC).", "r²SCAN single point (10 atoms, 150 k-points): 11 s on 16 vCPUs (Intel Xeon).", "r²SCAN single point with band energies, 2 runs (10 atoms, 36 k-points): 7 s (bands at 69 k-points) and 9 s (bands at 155 k-points) on 16 vCPUs (Intel Xeon).", "r²SCAN single point with band energies (10 atoms, 36 k-points, bands at 45 k-points): 10 s on 4 vCPUs (AMD EPYC).", "r²SCAN+SOC single point with band energies (10 atoms, 36 k-points, with a search for the band edges over many further k-points): 9 s on 16 vCPUs (AMD EPYC).", "Together these used 11 vCPU-minutes."]}}